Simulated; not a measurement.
{"formula": "Au2MnAl", "space_group": "P4/mmm", "property": "altermagnetism and spin splitting", "method": {"name": "r²SCAN", "program": "dft", "known_error": "Its classing of a given order agreed with a second analysis for all 137 antiferromagnets in our tests, so it is as sure as the calculated order and structure."}, "notes": ["The values leave out spin–orbit coupling.", "The remaining notes are on the crystal's structure and ground state.", "r²SCAN can give a metal moments that are too large, or that the real one lacks, and can choose the wrong order."], "values": {"is_altermagnet": false, "largest_spin_moment_within_a_sphere_μB": 4.08}, "structure": {"cell": {"a": 4.33, "c": 3.438}, "sites": [["Au", "2e", 0, 0.5, 0.5], ["Mn", "1a", 0, 0, 0], ["Al", "1c", 0.5, 0.5, 0]], "relaxed_in": "r²SCAN", "starting_structure": "a calculated one from the Open Quantum Materials Database"}, "ground_state": {"method": "r²SCAN", "program": "dft", "energy_above_hull_meV_per_atom": 14, "magnetic_order": "antiferromagnetic"}, "notes_on_the_results": {"notes": ["In the calculated order, spins are parallel out to 3.44 Å, and opposed in all of the Mn–Mn pairs at 4.33 Å and in all at 5.53 Å. The real crystal's pattern can be another.", "It isn't an altermagnet, since a translation takes one spin's atoms to the other's, which makes the two spins' bands the same at every k-point. None of the orders that were searched is one."]}}